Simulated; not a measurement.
{"formula": "Zr4CuAl", "space_group": "I422", "property": "relaxed structure and formation energy", "method": {"name": "r²SCAN", "program": "dft", "known_error": "On alloys and other crystals with few anions or none in our tests, it missed measured formation enthalpies by 0.05 eV per atom and volumes by 1.5% on average. Its competing phases and elements may have used any of our builds. Put on one zero, their energies agreed within 0.13 meV per atom in nine of ten, but about one magnetic run in fifty ended in another state."}, "notes": ["The hull is built from a list of measured and predicted phases of these elements, in the same method. Most of those were relaxed by a learned potential and then loosely by DFT, which in a few left the potential's cell as it was.", "In our tests the cohesive energies of 22 transition metals missed by 0.4 eV per atom on average, and a compound carries its elements' errors in proportion.", "The states at the Fermi level are averaged over about 0.1 eV.", "The formation energy is relative to ω-Zr (lower in r²SCAN than its usual form), fcc Cu and fcc Al.", "Our list of phases has no other structure of this formula, so none was compared."], "structure": {"cell": {"a": 7.006, "c": 4.872}, "sites": [["Zr", "8j", 0.347, 0.847, 0.25], ["Cu", "2a", 0, 0, 0], ["Al", "2b", 0, 0, 0.5]], "relaxed_in": "r²SCAN", "before_relaxation": {"source": "a calculated one from the Alexandria database", "space_group": "I422", "cell": {"a": 7.027, "c": 4.894}, "sites": [["Zr", "8j", 0.347, 0.847, 0.25], ["Cu", "2a", 0, 0, 0], ["Al", "2b", 0, 0, 0.5]]}}, "values": {"formation_energy_eV_per_atom": -0.238, "energy_above_hull_meV_per_atom": 28, "cohesive_energy_eV_per_atom": 5.28, "band_gap_eV": 0.0, "states_at_fermi_level_per_eV_per_atom": 0.68, "unenhanced_sommerfeld_coefficient_mJ_per_K2_per_mol_of_atoms": 1.59, "density_g_per_cm3": 6.32, "volume_Å3_per_atom": 19.93, "magnetic_order": "none", "dimensions_of_bonding": 3, "is_polar": false, "nearest_neighbours_Å": {"Cu–Al": 2.44, "Zr–Cu": 2.92}, "neighbours": {"Zr": "2 Cu at 2.92 Å, 2 Al at 2.92 Å and 11 Zr (7 at 3.03 to 3.25 and 4 at 3.76 Å)", "Cu": "2 Al at 2.44 Å (180° apart) and 8 Zr at 2.92 Å", "Al": "2 Cu at 2.44 Å (180° apart) and 8 Zr at 2.92 Å"}, "lowest_mixture_of_other_formulas": [{"formula": "Zr2Cu", "space_group": "I4/mmm", "share_of_atoms": 0.5, "formation_energy_eV_per_atom": -0.128, "structure_is_from": "the Materials Project"}, {"formula": "Zr3Al", "space_group": "Pm-3m", "share_of_atoms": 0.267, "formation_energy_eV_per_atom": -0.309, "structure_is_from": "the Materials Project"}, {"formula": "Zr4Al3", "space_group": "P6/mmm", "share_of_atoms": 0.233, "formation_energy_eV_per_atom": -0.512, "structure_is_from": "the Materials Project"}], "energy_above_that_mixture_meV_per_atom": 28}, "notes_on_the_results": {"notes": ["DFT reaches this structure both by itself and after a learned potential has taken the relaxation's first steps. No distortion of lower symmetry was looked for, except any that an order of spins or orbitals brings, so the crystal may be unstable against one.", "No lower state came from starting with parallel or opposed spins."]}, "run_times": {"relaxation_and_ground_state": ["The learned potential PET-MAD, first guess at the structure, which DFT may not use (6 atoms): 14 s on 4 vCPUs (AMD EPYC).", "r²SCAN single point, 12 runs: from 7 s (6 atoms, 256 k-points, light settings) to 29 s (12 atoms, 128 k-points, spin-polarised, light settings) on 4 vCPUs, summing to 3.0 min.", "r²SCAN relaxation, 3 runs (6 atoms): from 11 s (160 k-points, 4 steps) to 19 s (7×7×7 k-mesh, 6 steps) on 4 vCPUs, summing to 48 s.", "r²SCAN single point with band energies (6 atoms, 360 k-points, bands at 195 k-points): 20 s on 4 vCPUs (AMD EPYC).", "Together these used 18 vCPU-minutes."]}}